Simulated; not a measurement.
{"formula": "Na3VO4·3H2O", "space_group": "R3", "property": "point defect", "of": {"defect": "interstitial H"}, "method": {"name": "r²SCAN supercell at one k-point, searched from several starting structures in PBEsol, corrected for its size, and set against HSE06's band edges", "program": "VASP 6.6.1, with our DFT code for the band edges and the permittivity, and pydefect 0.10.1 for the correction"}, "notes": ["Charges from +1 to −1 were calculated, in a supercell of 102 atoms whose images lie 10.1 Å apart. There, at one mean-value k-point, away from Γ, VASP relaxed eleven defect structures with PBEsol, and then, with r²SCAN, the best at each charge that the defect held. A relaxation stops, often at its first step in the second functional, once it is predicted to gain under 4 meV more in the first or 8 meV in the second, and that gain is counted. One that runs out of steps may have up to 50 meV left. The size correction (after Kumagai and Oba) uses a static permittivity of 6.6 to 6.9 by axis.", "Only its likeliest places were calculated, so a lower one may have been missed. Only the nearest neighbours are listed, so longer bonds may be left out.", "The remaining notes are on the crystal's structure and ground state.", "In a chromate or an alkali metal's vanadate, the gap in r²SCAN can be too wide, as four were by 15 to 23% in our tests."], "caution": "Some of these results are doubtful; see the notes after them.", "values": {"stable_charges": null, "transition_levels": null, "formation_energy_with_fermi_level_at_valence_band_top_eV": null, "formation_energy_with_fermi_level_in_mid_gap_eV": null}, "structure": {"cell": {"a": 8.438, "c": 7.711}, "sites": [["Na", "9b", 0.0188, 0.2317, 0], ["V", "3a", 0, 0, 0.5888], ["O", "3a", 0, 0, 0.8089], ["O", "9b", 0.0831, 0.2171, 0.5048], ["O", "9b", 0.1243, 0.6891, 0.8624], ["H", "9b", 0.0145, 0.6748, 0.1863], ["H", "9b", 0.0371, 0.8336, 0.3049]], "relaxed_in": "r²SCAN", "starting_structure": "a calculated one from the Materials Project"}, "ground_state": {"method": "r²SCAN", "program": "our DFT code", "energy_above_hull_meV_per_atom": 0, "magnetic_order": "none"}, "notes_on_the_results": {"notes": ["The band edges are HSE06's, by our DFT code, 5.7 eV apart. Aligned by the mean electrostatic potential, HSE06's valence-band top lies 0.72 eV below r²SCAN's, and its conduction-band bottom 0.59 eV above r²SCAN's, whose gap is 4.40 eV with the supercell's settings. Unless it is said below, a deep level stays put while those edges move, so its depth changes by that edge's shift.", "The defect's levels aren't settled, since at a charge of 0 and −1 a run didn't finish or didn't settle.", "The study goes on without counting those runs of the defect, so none of the numbers below is settled. As the Fermi level rises through the gap, the defect's charge goes from +1 to 0. (+1/0) lies 3.17 eV above the valence-band top and 2.54 eV below the conduction-band bottom: its electron traps itself on a single V (one with 4 O neighbours). That comes from the closed shell's own orbital, counted from the band edge, which avoids the self-interaction that spreads such a carrier. This level moves with that edge, so HSE06's shift is no part of its depth. A missing state could only deepen the donor level.", "At a charge of +1, it has 1 O at 1.00 Å. At a charge of 0 the defect has the trapped electron. 79% of its orbital is on one V, with 6% on one O nearby. The V's 4 bonds to O, of 1.69 to 1.85 Å, lengthen by 0.07 Å.", "Formation energy, not settled: 0.73 eV with the Fermi level in mid-gap (−2.12 eV at the valence-band top and 1.05 eV at the conduction-band bottom), under the conditions of growth that favour the defect most, with a chemical potential, counted from the element at 0 K, of −0.71 eV for H, in equilibrium with H₂ gas at 1000 K and 1 bar. Under the conditions that favour it least, it costs 0.36 eV more. Where the energy is below zero, the defect would form until it had moved the Fermi level. From H₂ gas at 1000 K and 1 bar, whatever else that would form, H⁺ costs −2.12 eV with the Fermi level at the valence-band top.", "At a charge of 0 the defect can capture a hole from the valence-band top, which frees 3.17 eV. Its luminescence isn't settled, since its levels aren't, so these numbers are only for information. The atoms then move, by 2.2 amu^½ Å in mass-weighted distance, and give 1.12 eV to phonons, so the emission peaks at 2.05 eV. Of that relaxation, 0.42 eV is the correction for the cell's size, mostly for the ions' polarisation beyond it. The motion and its forces are only those within the cell. By the forces that set off that motion, the phonons' mean energy is 137 meV, and so the Huang–Rhys factor is 8.2. That makes the band 0.93 eV wide at half its height in the cold, and 0.93 eV at 300 K. The two states' parabolas cross 0.93 eV up, which is the classical barrier to capture without light. Any error in HSE06's gap passes into these energies.", "At a charge of 0 and −1 at least one starting structure didn't settle, or rearranged the whole cell, and is left out."], "on_the_method": {"known_error": "This sort of defect wasn't checked systematically, but donors' levels deeper than 0.1 eV were 0.4 eV from measured ones on average, and anion vacancies' 0.6 eV; formation energies were 0.5 eV off for Schottky and Frenkel pairs, nearly all in halides, and a like calculation of neutral oxygen vacancies was 0.8 eV off."}}, "run_times": {"this_property": ["Our DFT code, r²SCAN single point (17 atoms, 4×4×4 k-mesh): 8 s on 4 vCPUs (Intel Xeon).", "Our DFT code, HSE06 single point with band energies (17 atoms, 54 k-points, bands at 3 k-points): 36 s on 16 vCPUs (Intel Xeon).", "Our DFT code, r²SCAN single point with band energies (17 atoms, 128 k-points, bands at 4 k-points): 10 s on 4 vCPUs (Intel Xeon).", "Our DFT code, r²SCAN DFPT Γ-point phonons, permittivity and Born charges with their ground state (17 atoms, 4×4×4 k-mesh, further k-points of its own for the field's response): 22 s on 16 vCPUs (AMD EPYC).", "pydefect, finite-size charge corrections, 20 runs: 2 to 4 s each on 4 vCPUs, summing to 54 s.", "Its runs, timed or not, include those on the perfect crystal, and any on an element, but not those behind its hull of competing phases."]}}